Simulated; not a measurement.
{"material": "amorphous Si₅₉B₃₁Ti₁₀ oxide", "nominal_atomic_percent": {"B": 10.9, "O": 64.85, "Si": 20.74, "Ti": 3.51}, "how_its_cells_were_made": "The learned potential PET-MAD-S 1.6 cooled 6 melts of about 100 atoms (starting temperature 4200 to 4500 K) at 120 K/ps, with its pressure corrected to DFT's, to 45% of their starting temperature, and then to 300 K in a few ps. VASP, in r²SCAN+rVV10 without spin, then relaxed each glass's atoms and volume at 0 K. Springs kept the hot anions from pairing. So fast a quench leaves more disorder than a real glass has, and the composition may really crystallise or unmix.", "cell": "Number 6 of 6. One cell's values scatter about the glass's.", "atoms_in_the_cell": {"B": 12, "O": 66, "Si": 21, "Ti": 3}, "structure": {"method": "A learned potential's quench, last relaxed in r²SCAN+rVV10 by our DFT code.", "cubic_cell_side_angstrom": 11.333, "positions_angstrom": {"B": [[7.65, 0.64, 6.0], [8.46, 7.63, 10.25], [10.28, 3.2, 4.9], [9.03, 7.82, 3.0], [10.22, 7.88, 8.59], [5.94, 9.7, 8.79], [7.96, 5.62, 2.77], [7.06, 6.59, 4.83], [7.91, 5.4, 10.49], [1.85, 11.33, 6.77], [2.22, 8.5, 3.46], [0.55, 11.27, 11.2]], "O": [[8.44, 0.75, 7.12], [5.52, 6.69, 8.11], [9.53, 2.48, 5.76], [8.47, 8.83, 3.79], [7.88, 5.7, 4.28], [1.56, 0.4, 8.02], [8.33, 2.26, 1.9], [4.6, 0.71, 4.32], [11.0, 7.16, 7.74], [10.53, 9.18, 8.94], [10.85, 10.38, 11.25], [10.45, 10.57, 4.33], [4.32, 2.92, 5.56], [3.13, 5.0, 8.86], [7.54, 0.36, 0.28], [6.99, 1.87, 9.57], [2.69, 1.99, 1.91], [5.94, 7.07, 4.17], [5.73, 3.68, 8.0], [6.73, 5.07, 2.22], [8.69, 8.87, 10.81], [1.76, 2.79, 8.86], [10.96, 4.27, 5.4], [10.7, 3.32, 1.06], [3.8, 10.82, 2.1], [9.09, 4.78, 2.39], [8.42, 3.31, 8.01], [6.28, 0.48, 2.43], [0.52, 0.98, 10.31], [6.55, 1.46, 5.93], [2.16, 4.23, 4.87], [3.0, 10.56, 6.61], [7.58, 6.72, 10.74], [2.92, 3.73, 11.12], [8.77, 11.1, 2.52], [8.25, 6.98, 2.33], [6.83, 8.97, 8.01], [11.28, 6.44, 0.89], [6.99, 4.53, 9.99], [1.05, 6.49, 5.62], [1.65, 9.67, 3.88], [9.19, 4.97, 10.67], [1.04, 0.18, 5.7], [4.15, 5.41, 6.14], [10.42, 7.79, 3.04], [9.14, 7.25, 9.11], [4.39, 4.71, 3.56], [10.32, 2.79, 3.6], [5.46, 9.64, 3.74], [0.73, 4.78, 10.14], [5.03, 8.44, 6.14], [3.88, 1.22, 0.01], [0.35, 9.01, 6.03], [1.66, 7.74, 2.51], [10.67, 1.92, 8.12], [7.9, 11.05, 5.03], [8.93, 11.22, 9.57], [4.98, 3.35, 1.37], [3.39, 8.07, 4.09], [2.22, 7.89, 7.5], [1.6, 11.09, 0.72], [7.3, 7.05, 6.13], [6.31, 10.72, 9.55], [4.6, 9.35, 8.72], [6.17, 2.87, 3.72], [0.53, 5.53, 3.25]], "Si": [[6.27, 7.72, 7.14], [5.63, 4.05, 2.7], [7.46, 0.41, 10.04], [9.74, 9.95, 10.16], [0.27, 6.89, 2.4], [9.3, 2.13, 7.31], [2.94, 0.51, 1.19], [0.8, 7.62, 6.72], [5.04, 11.07, 3.12], [7.06, 3.33, 8.89], [5.44, 1.98, 4.87], [2.13, 4.09, 9.75], [8.9, 10.37, 3.95], [7.74, 0.77, 1.81], [3.66, 2.7, 0.75], [3.75, 4.33, 4.99], [4.95, 8.29, 4.42], [0.52, 10.17, 4.92], [0.74, 1.55, 8.82], [9.57, 3.27, 2.25], [0.83, 5.13, 4.77]], "Ti": [[4.63, 5.11, 7.86], [10.79, 4.87, 0.11], [3.56, 9.05, 7.31]]}}, "density": {"method": "The volume that VASP's r²SCAN+rVV10 gave after the learned potential's quench.", "known_error": "It was 4% from the measured density (root mean square) in 45 oxide glasses and dense films.", "g_per_cm3": 2.19}, "thermal_conductivity": {"method": "Calculated by the harmonic theory of Allen and Feldman, in r²SCAN+rVV10 without spin, by our plane-wave PAW DFT code. That relaxed the cell's atoms again at its volume, to 0.003 eV/Å, and found its force constants by perturbation theory, at 500 eV and Γ. They were interpolated to 4×4×4 wavevectors, with the long-ranged forces of the Born charges. A mode's diffusivity sums its couplings to the others by the heat flux, and we gave that sum's delta function a Gaussian's standard deviation of 1.6 meV, which is four spacings of the lower half of the modes. The modes have Bose–Einstein statistics, and the structure is frozen at every temperature. Anharmonicity, the long free paths of sound waves, any electrons' heat and a film's interfaces are left out.", "known_error": "It usually reads low, and it failed its check on films. For about 55 bulk oxide glasses at room temperature, it gave a median 0.8 of the measured value, and 0.65 to 1.1 for eight in ten. About a quarter of those were measured as diffusivities, which we multiplied by our own heat capacities. For 19 oxide and nitride films the median was 0.8 too, but that range was 0.5 to 1.6, and it predicted the changes between one laboratory's films no better than assuming none. In–Zn and In–Ga–Zn oxides read 0.45 to 0.75, and no oxide of Hf or Zr could be checked. Other temperatures are nearly unchecked, and the cold values can be much lower still, as Si₃N₄'s was at 100 K.", "at_300_k_w_per_m_k": 0.781, "along_x_y_and_z_at_300_k_w_per_m_k": [0.823, 0.788, 0.731], "by_temperature_w_per_m_k": {"100 K": 0.426, "150 K": 0.562, "200 K": 0.657, "250 K": 0.727, "300 K": 0.781, "400 K": 0.858, "500 K": 0.909, "600 K": 0.943}}, "dielectric_response": {"method": "Perturbation theory in r²SCAN+rVV10 by our DFT code, on a shifted 2×2×2 mesh, with the ions' part from the harmonic modes at Γ. One soft mode can dominate that part in a cell.", "known_error": "These weren't themselves checked against measurements. In 356 oxide cells both constants were a median 2% above those of a method in VASP, whose static constant erred by about 25% against measured oxides. That one was 1.6 to 1.8 times too high for five of nine films with much La or Zr, and only 0.4 to 0.6 of the four highest measured constants, those of Nb₂O₅, SrTa₂O₆, LaLuO₃ and a bismuth borate.", "electronic_dielectric_constant": 2.28, "static_dielectric_constant": 4.07, "mean_born_charges_e": {"B": 2.3, "O": -1.63, "Si": 3.31, "Ti": 3.58}}, "run_times": ["r²SCAN+rVV10 relaxation, perturbation theory with a field and Allen–Feldman sums in our DFT code (102 atoms): 410 s on 16 vCPUs (AMD EPYC)."]}